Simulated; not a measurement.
{"formula": "NaMnMoF6", "space_group": "P-31c", "property": "effective masses", "method": {"name": "r²SCAN+U without spin–orbit coupling or phonons, as the bare bands' conductivity masses, averaged over each edge's carriers at 300 K", "program": "The DFT code and BoltzTraP2 26.3.1"}, "notes": ["A carrier's mass is the harmonic mean over directions.", "The distance to the next band is the least at one k-point, among the states within 0.1 eV of the edge.", "A density-of-states mass is that of one band with both spins which would hold as many carriers.", "The moments are held in their order, which a real crystal may have lost at 300 K. Another order, even of nearly the same energy, can halve or double a heavy mass.", "Values are capped at 50 mₑ. A heavier mass is only rough, and the interpolation's noise can make it far too light.", "These masses can depend strongly on the U, and with the same U two codes differed by a quarter in one of our tests. Real carriers in such a crystal may hop as small polarons, which are left out.", "Coordinates of k are in the reciprocal axes of the conventional cell.", "The remaining notes are on the crystal's structure and ground state.", "The gap in r²SCAN+U may be too narrow, but a U on Mo or W can also open a gap in a crystal that is really a metal.", "r²SCAN+U can choose the wrong magnetic order, or give one to a crystal that really has none."], "caution": "Some of these results are doubtful; see the notes after them.", "values": {"electron_mass_mₑ": 0.58, "electron_masses_by_direction_mₑ": {"in the ab plane": 0.57, "along c": 0.62}, "electron_density_of_states_mass_mₑ": 0.36, "effective_density_of_conduction_states_at_300_K_per_cm3": 5.5e+18, "conduction_bottom_at": "Γ", "distance_to_the_next_conduction_band_of_its_spin_eV": 1.15, "distance_to_the_conduction_bottom_of_the_other_spin_eV": 0.53, "hole_mass_mₑ": 38, "hole_masses_by_direction_mₑ": {"in the ab plane": "over 50", "along c": 20}, "hole_density_of_states_mass_mₑ": 18, "effective_density_of_valence_states_at_300_K_per_cm3": 2e+21, "valence_top_at": "near k = (0.64, −0.32, 0.05)", "distance_to_the_next_valence_band_of_its_spin_eV": 0.0, "distance_to_the_valence_top_of_the_other_spin_eV": "over 3"}, "structure": {"cell": {"a": 5.604, "c": 9.162}, "sites": [["Na", "2b", 0, 0, 0], ["Mn", "2c", "1/3", "2/3", 0.25], ["Mo", "2d", "2/3", "1/3", 0.25], ["F", "12i", 0.0078, 0.355, 0.6356]], "relaxed_in": "r²SCAN+U (U = 1.7 eV on Mn and 2.7 eV on Mo)", "starting_structure": "a calculated one from the Alexandria database"}, "ground_state": {"method": "r²SCAN+U", "program": "dft", "energy_above_hull_meV_per_atom": 19, "magnetic_order": "ferromagnetic", "kind_of_order_is_decided_in_this_method": false}, "notes_on_the_results": {"notes": ["Holes, whose edge lies at a point near k = (0.64, −0.32, 0.05): 67 mₑ in the ab plane and 20.5 along c, with a harmonic mean of 38.2. Their density-of-states mass, that of one band with both spins which would hold as many carriers as all their valleys do, is 18.4 mₑ. At the edge's own wavevector, the next band of its spin lies 0.09 eV lower. Among the states within 0.1 eV of the edge, that vertical distance falls to zero. The other spin's edge lies about 3.09 eV lower.", "HSE06 puts the valence top at Γ, so the holes' masses may differ from these.", "The interpolation failed our checks on a uniform k-mesh of 320 points, so these masses are from one of 648, with any finer points near the band edges.", "The remaining notes are on the crystal's structure and ground state.", "The magnetic order is undecided, since the lowest states are too close to rank with confidence.", "The gap depends on the order: in r²SCAN+U and on the same k-points, another state, with opposed spins and no net moment, has a gap that is 0.29 eV wider."], "on_the_method": {"known_error": "We have no test on magnets or on bands as narrow as its holes', whose masses depend strongly on the functional and the U, and whose real carriers often hop as small polarons."}}, "run_times": {"this_property": ["r²SCAN+U single point with band energies, 12 runs (18 atoms, 196 k-points, spin-polarised): from 13 s (bands at 1 k-point) to 86 s (bands at 69 k-points) on 16 vCPUs (Intel Xeon), summing to 8.1 min.", "BoltzTraP2, band interpolation and Boltzmann transport, 2 runs (18 atoms, 7 bands): 6 s (106 irreducible k-points) and 7 s (437 irreducible k-points) on 4 vCPUs.", "Together these used 2.2 vCPU-hours."]}}